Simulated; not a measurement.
{"formula": "Ca2Pt3O8", "space_group": "R-3m", "property": "point defect", "of": {"defect": "Ca vacancy"}, "method": {"name": "HSE06 supercell at one k-point, with the atoms held where r²SCAN left them after a search in PBEsol, and corrected for its size", "program": "VASP 6.6.1, with our DFT code for the band gap and the permittivities, and pydefect 0.10.1 for the correction", "known_error": "This sort of defect wasn't checked systematically, but donors' levels deeper than 0.1 eV were 0.3 eV from measured ones on average, and anion vacancies' 0.5 eV."}, "notes": ["Charges from +2 to −2 were calculated, in a supercell of 78 atoms whose images lie 10.8 Å apart. There, at one mean-value k-point, away from Γ, VASP relaxed 35 defect structures with PBEsol, and then, with r²SCAN, the best at each charge that the defect held. A relaxation stops, often at its first step in the second functional, once it is predicted to gain under 4 meV more in the first or 8 meV in the second, and that gain is counted. One that runs out of steps may have up to 50 meV left. The size correction (after Kumagai and Oba) uses a static permittivity of 7.4 to 9.5 by axis.", "At a charge of 0 or above, the vacancy's holes can bond the anions around it in many ways. So further starting structures brought those anions together, or moved one towards the empty site. The most promising new structures, if any, were also relaxed in r²SCAN, and count where it finds them clearly lower. A still lower one isn't ruled out. This method has missed carriers that trap themselves on low-spin Co in its oxides, so it may miss one on Pt here, and a level near a band edge may in truth be deeper.", "Each charge's spin was chosen at a k-point that splits degenerate levels, and in PBEsol unless another came close there, so a higher one may be the true one.", "In such a compound of Pt, HSE06's gap may be too wide as well as too narrow, and the levels' depths err with it.", "The remaining notes are on the crystal's structure and ground state.", "In our tests on compounds of Rh, Ir, Pd, Pt or Au with oxygen or a halogen, the gap in r²SCAN was typically 30 to 50% narrower than HSE06's, which may itself be too wide."], "caution": "Some of these results are doubtful; see the notes after them.", "values": {"host_band_gap_eV": 2.91, "stable_charges": null, "transition_levels": [{"charges": "0/-2", "above_valence_band_eV": null, "below_conduction_band_eV": null}]}, "structure": {"cell": {"a": 6.223, "c": 15.366}, "sites": [["Ca", "6c", 0, 0, 0.3548], ["Pt", "9d", 0.5, 0, 0.5], ["O", "6c", 0, 0, 0.1045], ["O", "18h", 0.149, 0.851, 0.2377]], "relaxed_in": "r²SCAN", "starting_structure": "a measured one from the Crystallography Open Database"}, "ground_state": {"method": "r²SCAN", "program": "our DFT code", "energy_above_hull_meV_per_atom": 0, "magnetic_order": "none"}, "notes_on_the_results": {"notes": ["VASP then ran HSE06 on three of the defect's structures and on the perfect cell, with the atoms held. Those are the states that were stable in r²SCAN or might become so, and the hybrid hasn't tested any other charge. The valence-band top is the perfect cell's highest level, moved by r²SCAN's step from its k-point to the true top, and the gap of 2.9 eV is HSE06's by our DFT code. These values leave out spin–orbit coupling, which widens the ground state's gap by 0.06 eV.", "The study in r²SCAN has these doubts. A separate search, for the crystal's doping limits, found this defect lower, with a formation energy at the valence-band top of 3.75 eV at a charge of −1. So which charges are stable isn't settled, nor is any level or energy that this undercuts. Whether a charge more positive than −1 is stable isn't known, since that turns on an energy that this method can't give. The hybrid ran only on its structures, so a level beside a charge of 0, −1 and −2 isn't settled here either.", "A charge of +1 isn't counted, since its last carriers may belong to the host, and stay near the defect only in so small a cell. But it may be a real state of the defect.", "As the Fermi level rises through the gap, the defect's charge seems to go from +1 to 0, then −2. (+1/0) isn't settled, and came out 0.29 eV above the valence-band top and 2.62 eV below the conduction-band bottom. (0/−2) isn't settled: at a charge of −1, the search for a trapped hole found only one that has at most a quarter of its orbital on any one atom, and whose depth this method can't give. Such a carrier can still be a small polaron that one atom shares with its neighbours. By r²SCAN or r²SCAN+rVV10, with the self-interaction taken out, most that we examined had over two thirds of their orbital on seven atoms. Whatever that state's energy, the charges 0 and −2 cross 0.81 eV above the valence-band top and 2.10 eV below the conduction-band bottom. The charge of 0 may not be stable at all, since the state at a charge of −1 may lie lower.", "Counting from the valence-band top, the study from r²SCAN's energies, in the same gap, has (0/−2) unsettled at 0.91 eV. Not all of that study's levels are settled.", "At a charge of −2, its 6 nearest O (at first 2.29 to 2.41 Å away) move about 0.1 Å outwards. At a charge of 0, with two unpaired electrons, its 6 nearest O (at first 2.29 to 2.41 Å away) move about 0.1 Å outwards. At a charge of +1, with one unpaired electron and 62% of the atoms' spin on three O and five Pt, its 6 nearest O (at first 2.29 to 2.41 Å away) move about 0.1 Å outwards.", "The remaining notes are on the crystal's structure and ground state.", "Learned potentials relaxed some other structures of this formula and put them higher, and DFT didn't calculate them, so one may still be lower."]}, "run_times": {"this_property": ["Our DFT code, r²SCAN single point (13 atoms, 4×4×4 k-mesh): 6 s on 4 vCPUs (AMD EPYC).", "Our DFT code, HSE06 single point with band energies (13 atoms, 108 k-points, bands at 2 k-points): 61 s on 16 vCPUs (AMD EPYC).", "Our DFT code, r²SCAN single point with band energies (13 atoms, 5×5×5 k-mesh, bands at 4 k-points): 7 s on 4 vCPUs (AMD EPYC).", "Our DFT code, r²SCAN DFPT Γ-point phonons, permittivity and Born charges with their ground state (13 atoms, 108 k-points, further k-points of its own for the field's response): 32 s on 16 vCPUs (AMD EPYC).", "pydefect, finite-size charge corrections, 38 runs: 2 to 4 s each on 4 vCPUs, summing to 94 s.", "Its runs, timed or not, include those on the perfect crystal, and the semilocal search for the defect's structures."]}}